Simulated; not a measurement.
{"formula": "C16H13BrO4", "space_group": "P-1", "property": "band gap", "method": {"name": "HSE06, without phonons or spin–orbit coupling, but for the values that name the coupling", "program": "dft", "known_error": ""}, "notes": ["HSE06's band edges were sought on its k-mesh, at points where the ground state's bands lie at or near their edges, and where its own levels pointed to a narrower gap. So a place that symmetry doesn't fix is usually taken from those bands, and is only rough.", "Coordinates of k are in the reciprocal axes of the conventional cell."], "values": {"band_gap_eV": 3.5, "gap_type": "indirect, but nearly direct", "valence_top_at": "zone-boundary point k = (0.5, −0.5, 0)", "conduction_bottom_at": "near k = (0.28, −0.28, 0.09)", "least_direct_gap_eV": 3.53, "least_direct_gap_at": "zone-boundary point k = (0.5, −0.5, 0)", "band_gap_with_spin_orbit_eV": 3.5}, "structure": {"cell": {"a": 7.842, "b": 7.643, "c": 11.152, "alpha": 86.99, "beta": 84.32, "gamma": 89.9}, "sites": [["C", "2i", 0.0287, 0.1281, 0.3485], ["C", "2i", 0.0451, 0.2317, 0.4455], ["C", "2i", 0.0583, 0.7631, 0.0154], ["C", "2i", 0.0863, 0.5244, 0.1636], ["C", "2i", 0.083, 0.4565, 0.7924], ["C", "2i", 0.1028, 0.7126, 0.4887], ["C", "2i", 0.1112, 0.2185, 0.9396], ["C", "2i", 0.1307, 0.9222, 0.683], ["C", "2i", 0.1593, 0.6357, 0.0686], ["C", "2i", 0.1833, 0.3256, 0.8426], ["C", "2i", 0.2647, 0.7596, 0.5192], ["C", "2i", 0.2771, 0.8655, 0.6165], ["C", "2i", 0.3601, 0.2918, 0.7936], ["C", "2i", 0.4086, 0.7283, 0.9427], ["C", "2i", 0.4072, 0.6034, 0.3374], ["C", "2i", 0.4241, 0.7061, 0.4487], ["H", "2i", 0.0894, 0.6341, 0.4119], ["H", "2i", 0.1104, 0.8451, 0.9387], ["H", "2i", 0.1403, 1.0069, 0.7568], ["H", "2i", 0.1385, 0.5414, 0.7179], ["H", "2i", 0.1653, 0.4227, 0.2006], ["H", "2i", 0.1703, 0.2635, 0.4716], ["H", "2i", 0.1906, 0.121, 0.9807], ["H", "2i", 0.3258, 0.6741, 0.2775], ["H", "2i", 0.3516, 0.4748, 0.3643], ["H", "2i", 0.3526, 0.7165, 0.8575], ["H", "2i", 0.4025, 0.9048, 0.6387], ["H", "2i", 0.3994, 0.8634, 0.9702], ["H", "2i", 0.4582, 0.3124, 0.0677], ["O", "2i", 0.3266, 0.6105, 0.0345], ["O", "2i", 0.4294, 0.4285, 0.7237], ["O", "2i", 0.4373, 0.1564, 0.8124], ["O", "2i", 0.4346, 0.2577, 0.5229], ["Br", "2i", 0.2301, 0.0491, 0.259]], "relaxed_in": "r²SCAN+rVV10", "starting_structure": "a measured one from the Crystallography Open Database"}, "ground_state": {"method": "r²SCAN+rVV10", "program": "dft", "energy_above_hull_meV_per_atom": 237, "band_gap_eV": 2.66, "magnetic_order": "none"}, "notes_on_the_results": {"notes": ["At their nearest, the two edges' k-points lie 0.26 Å⁻¹ apart.", "Spin–orbit coupling doesn't change the gap in r²SCAN on this structure, and so is taken not to change HSE06's.", "The remaining notes are on the crystal's structure and ground state.", "Its volume ends 7% smaller than in the measured structure from which it began. The calculation leaves out thermal and zero-point expansion."]}, "run_times": {"this_property": ["HSE06 single point with band energies (68 atoms, 18 k-points, bands at 8 k-points): 55 s on 32 vCPUs (Intel Xeon).", "r²SCAN single point, 2 runs (68 atoms): 5 s (18 k-points) and 13 s (64 k-points) on 16 vCPUs (AMD EPYC).", "r²SCAN single point with band energies, 3 runs (68 atoms, 18 k-points): from 16 s (bands at 15 k-points) to 35 s (bands at 95 k-points) on 16 vCPUs, summing to 70 s.", "r²SCAN+SOC single point with band energies (68 atoms, 18 k-points, with a search for the band edges over many further k-points): 43 s on 16 vCPUs (AMD EPYC).", "Together these used 64 vCPU-minutes.", "Of these, the runs added for a study of the band edges with spin–orbit coupling (methods run: r²SCAN, r²SCAN+SOC) used 35 vCPU-minutes.", "A calculation may also rest on runs that weren't added for it."]}}